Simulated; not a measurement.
{"formula": "Rb2MnBr6", "space_group": "Fm-3m", "property": "Bader charges", "method": {"name": "r²SCAN+U+rVV10 (U = 1.7 eV on Mn), with Bader's analysis of the density", "program": "our DFT code", "known_error": "In our tests on over 100 crystals, our DFT code's and VASP's mean charges of an element differed by 0.01 e in the median, and by about 0.3 e at most, in perchlorates, where our DFT code's match a calculation with all the electrons."}, "notes": ["A Bader charge is not an oxidation state: in a salt it's usually smaller, and in an alloy it also counts how the atoms share the space.", "Our own script averages the atoms' charges, and gives any maximum of the density on a bond between two like atoms of a non-metal or metalloid to those atoms.", "The remaining notes are on the crystal's structure and ground state.", "In our tests on five chlorides and bromides, the gap in r²SCAN with a U was up to 1.5 eV too narrow.", "r²SCAN+U+rVV10 can choose the wrong magnetic order, or give one to a crystal that really has none."], "values": {"mean_charges_e": {"Rb": 0.86, "Mn": 1.44, "Br": -0.53}, "mean_basin_volumes_Å3": {"Rb": 27.3, "Mn": 9.7, "Br": 34.8}}, "structure": {"cell": {"a": 10.295}, "sites": [["Rb", "8c", 0.25, 0.25, 0.25], ["Mn", "4a", 0, 0, 0], ["Br", "24e", 0.2408, 0, 0]], "relaxed_in": "r²SCAN+U+rVV10 (U = 1.7 eV on Mn)", "starting_structure": "a calculated one from the Alexandria database"}, "ground_state": {"method": "r²SCAN+U+rVV10", "program": "our DFT code", "energy_above_hull_meV_per_atom": 25, "magnetic_order": "antiferromagnetic"}, "run_times": {"this_property": ["Our DFT code, r²SCAN+U+rVV10 single point with Bader charges (18 atoms, 256 k-points, spin-polarised): 44 s on 16 vCPUs (Intel Xeon)."]}}